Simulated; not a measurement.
{"formula": "Ti4TaN4", "space_group": "I4/m", "property": "Bader charges", "method": {"name": "r²SCAN, with Bader's analysis of the density", "program": "our DFT code", "known_error": "In our tests on over 100 crystals, our DFT code's and VASP's mean charges of an element differed by 0.01 e in the median, and by about 0.3 e at most, in perchlorates, where our DFT code's match a calculation with all the electrons."}, "notes": ["A Bader charge is not an oxidation state: in a salt it's usually smaller, and in an alloy it also counts how the atoms share the space.", "Our own script averages the atoms' charges, and gives any maximum of the density on a bond between two like atoms of a non-metal or metalloid to those atoms.", "Electrons between the atoms, as in an electride, count as an atom's unless the density has a maximum there.", "The values leave out spin–orbit coupling."], "structure": {"cell": {"a": 6.682, "c": 4.283}, "sites": [["Ti", "8h", 0.194, 0.3994, 0], ["Ta", "2a", 0, 0, 0], ["N", "8h", 0.1011, 0.6972, 0]], "relaxed_in": "r²SCAN", "starting_structure": "a calculated one from the Alexandria database"}, "values": {"mean_charges_e": {"Ti": 1.64, "Ta": 0.95, "N": -1.87}, "mean_basin_volumes_Å3": {"Ti": 8.7, "Ta": 16.5, "N": 11.1}}, "ground_state": {"method": "r²SCAN", "program": "our DFT code", "energy_above_hull_meV_per_atom": 40, "magnetic_order": "none"}, "run_times": {"this_property": ["Our DFT code, r²SCAN single point with Bader charges (9 atoms, 1,215 k-points): 26 s on 4 vCPUs (AMD EPYC)."]}}